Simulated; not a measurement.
{"formula": "Pt2AuZn2", "space_group": "P4/mbm", "property": "Mössbauer parameters", "of": {"nucleus": "197Au"}, "method": {"name": "r²SCAN", "program": "dft", "known_error": "Those of linear gold(I) were 11 to 38% too small, and those of square-planar gold(III) up to 1.9 mm/s off, most of all where the measured one is near zero."}, "notes": ["Spin–orbit coupling is left out, which can move the gradients at and beside Pt and Au. In our tests it moved some heavy elements' by next to nothing, and Bi's in Bi₂Se₃ by over half."], "values": {"sites": {"Au": {"isomer_shift_mm_per_s": null, "quadrupole_splitting_mm_per_s": 0.8, "Vzz_1e21_V_per_m2": 7.5, "asymmetry": 0, "Vzz_axis": "along c (towards a neighbouring Au)"}}}, "structure": {"cell": {"a": 7.378, "c": 2.84}, "sites": [["Pt", "4g", 0.1386, 0.6386, 0], ["Au", "2a", 0, 0, 0], ["Zn", "4h", 0.3406, 0.8406, 0.5]], "relaxed_in": "r²SCAN", "starting_structure": "a calculated one from the Alexandria database"}, "ground_state": {"method": "r²SCAN", "program": "dft", "energy_above_hull_meV_per_atom": 91, "magnetic_order": "none"}, "notes_on_the_results": {"notes": ["The parameters are for atoms at rest. Velocities are for the γ ray of 77.3 keV. The splitting has the sign of eQVzz, for the ground level's tabulated quadrupole moment Q of +547 mb (Stone, IAEA, INDC(NDS)-0833, 2021).", "At Au the isomer shift comes out as −0.02 mm/s.", "By Löwdin's projections in the DFT code, Au's d orbitals hold 9.77 electrons, and dxy + dx²−y² − (dxz + dyz)/2 − dz² is −0.02, with z along the axis of Vzz. These counts move charge from anions to cations, so they compare only between sites with like neighbours, and to about 0.03 electron. A positive imbalance makes Vzz more positive, but uneven p orbitals, which aren't counted, often outweigh it.", "The isomer shift is against a source in Pt, from the density at the nucleus by a straight line that is fitted to the measured shifts of 12 sites. It misses those by nearly a fifth of their range, so the shift isn't given as a value."]}, "run_times": {"this_property": ["r²SCAN single point with electric field gradients (10 atoms, 2,592 k-points): 49 s on 4 vCPUs (Intel Xeon).", "r²SCAN single point with electric field gradients on a coarser k-mesh as a check (10 atoms, 1,152 k-points): 54 s on 4 vCPUs (Intel Xeon).", "r²SCAN single point (10 atoms, 550 k-points): 17 s on 4 vCPUs (AMD EPYC).", "Together these used 8.0 vCPU-minutes."]}}